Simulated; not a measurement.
{"material": "amorphous SiO₂/largely crystalline HfO₂ with an oxide layer of 75% Ti and 25% Yb", "family": "dipole layers between amorphous silica and largely crystalline hafnia", "design": {"dopant": "Ti", "codopant": "Yb", "share": 25}, "added_cations_1e14_per_cm2": {"Ti": 5.44, "Yb": 1.81}, "method": "Learned potentials made this structure. NEP89 quenched the two films, and PET-MAD relaxed them, and then, with every mass set to 25 u, melted the middle of the stack at 5000 K, held it at 3200 K for 4.5 ps, cooled it to 1400 K in 9 ps and then to 100 K, and relaxed it. r²SCAN in VASP at 420 eV (PAW, Γ point, dipole correction) then relaxed it for up to 12 steps, towards 0.12 eV/Å. Atoms tagged 0 stayed where the potentials put them, and those tagged 2 moved as one body. A threshold shift is the vacuum step of a blank, which is the same stack with a layer of HfO₂, less this stack's. The learned potential is poor for open 4f shells, so it melted Lu in place of Yb, and only the DFT relaxation tells the two apart. There Yb is trivalent, with its 4f electrons held in the core, so their levels are left out of the gap. Our DFT code has no PAW file of Eu, Gd or Yb with 4f in the core, so VASP calculated these cells. The undoped ones are our DFT code's.", "check_against_measurements": "This method missed its check: for six elements, differences between mean shifts were 0.32 V off, where 0.25 was allowed and predicting no change gives 0.44. That supports a large change's direction, and not its size. The other quantities are unchecked. Measured with Ti alone, in other stacks: about +0.25 V for 1 nm of its oxide (Maeng et al., Applied Physics Letters 96, 082905, 2010). No measured shift was compared for Yb.", "limits": "There is no silicon channel, gate metal or fixed charge, and the layer was put at the interface by hand. The potentials have no explicit long-range electrostatics. PET-MAD's energies favour large dipoles more than r²SCAN's do, so it probably exaggerates differences between layers. The slab's free faces can set its gap. The melt's height is fixed by an assumed volume for each oxide, which the added thickness mostly repeats.", "note": "This is one small glass. Its step scatters from glass to glass by 0.6 to 1.2 V, depending on the layer, so only the mean of many is a prediction. A state's shares are of its weight inside VASP's PAW spheres, and another division would give other shares.", "zero_of_the_shifts": "The blank only adds HfO₂ to HfO₂, which should shift nothing, yet its vacuum step lies 0.26 ± 0.05 V from that of the stack with no layer, for an unknown cause. So the zero of these shifts is unsure by about that much, and those from the blank were mostly more negative than the measured ones. This layer's mean shift is negative from the blank and positive from the stack with no layer, so the calculation doesn't show which way it moves a threshold.", "threshold_shift_of_all_cells_V": {"mean": -0.087, "standard_error": 0.07, "cells": 126, "mean_from_the_stack_with_no_layer": 0.182}, "r2SCAN": {"vacuum_step_hafnia_less_silica_eV": 0.338, "slab_gap_eV": 2.493, "highest_filled_state_shares": {"Si": 0.0, "O": 0.93, "Hf": 0.07, "Ti": 0.0, "Yb": 0.0}, "lowest_empty_state_shares": {"Si": 0.0, "O": 0.08, "Hf": 0.03, "Ti": 0.88, "Yb": 0.01}, "threshold_shift_V": -2.42, "largest_force_left_eV_per_angstrom": 0.109, "dopants": {"Ti": {"effective_coordination_number": 4.87, "oxygen_bond_angstrom": 1.905, "share_of_its_oxygens_on_Si": 0.25, "share_of_its_oxygens_on_Hf": 0.71}, "Yb": {"effective_coordination_number": 5.55, "oxygen_bond_angstrom": 2.235, "share_of_its_oxygens_on_Si": 0.58, "share_of_its_oxygens_on_Hf": 0.58}}, "Si_O_Si_bridges": 40, "oxygens_on_one_Si": 16, "O_O_bonds": 0}, "structure_from_the_learned_potentials": {"cell_angstrom": [10.5, 10.5, 29.0], "elements": "Si Si Si O O Si O Si O O O O O Si O Si O Si O O O Si O O Si O O O O O Si Si Si O Si Si O Si O O O O Si O Si O O O O O Si Si O O O Si Si O O O Si O O Si O O O O O O O O Hf O O O Hf O O O O O O O O O O O Hf Hf O O O O Hf O Hf Hf Hf Hf Hf O O O O Hf O Hf O Hf Hf O O O O Hf O O Hf O Hf Hf Hf O O Hf Hf O Hf Hf O O O O Hf O O O O O O O O O O O O Ti O Ti Ti O O O O O Ti Ti O O Ti O O Yb O O Yb", "tags": "10000010011110101010001000001111110011000001101000111111111011110110100012221221221222211111122111212121121212221121112221122111221221211122122111111111111111111111111", "positions_angstrom": [[5.156, 5.396, 11.814], [4.351, 6.326, 8.937], [2.448, 8.462, 8.088], [2.838, 4.144, 6.248], [7.627, 9.33, 5.39], [5.653, 1.527, 7.838], [5.058, 0.825, 9.195], [7.677, 0.293, 6.085], [6.146, 0.677, 6.518], [1.895, 3.377, 15.111], [5.077, 6.035, 13.303], [4.336, 6.135, 10.602], [2.779, 7.618, 12.842], [7.079, 5.138, 6.191], [8.175, 8.468, 16.701], [1.261, 4.443, 6.498], [2.233, 3.982, 10.425], [0.442, 7.311, 6.439], [4.07, 9.385, 10.924], [1.574, 8.473, 6.705], [0.241, 3.421, 5.697], [9.214, 2.897, 6.013], [8.473, 2.716, 12.087], [8.537, 1.519, 5.354], [8.112, 7.9, 6.021], [5.745, 7.101, 8.779], [7.882, 7.853, 7.642], [10.353, 6.924, 7.89], [10.149, 3.634, 10.483], [2.115, 4.797, 12.893], [0.177, 7.41, 9.425], [1.406, 4.677, 14.365], [8.438, 7.856, 11.142], [0.435, 5.987, 10.208], [7.291, 6.694, 8.631], [4.309, 4.074, 6.927], [6.232, 1.128, 12.516], [8.934, 8.619, 15.202], [3.362, 9.729, 8.436], [4.557, 2.524, 7.239], [8.149, 4.062, 5.629], [8.451, 0.153, 7.503], [8.473, 1.536, 8.371], [7.345, 8.968, 11.51], [3.794, 10.495, 9.764], [7.405, 5.312, 7.782], [1.508, 8.311, 9.39], [3.285, 7.091, 8.003], [7.002, 2.208, 8.441], [9.685, 7.836, 5.586], [3.365, 9.026, 12.385], [9.579, 2.167, 11.057], [9.66, 8.39, 10.197], [3.493, 1.303, 16.286], [10.178, 7.66, 15.156], [9.568, 0.948, 15.825], [1.852, 0.982, 11.751], [9.019, 1.276, 9.851], [7.778, 3.666, 18.824], [4.376, 4.826, 8.361], [2.809, 3.717, 11.93], [7.924, 6.628, 10.101], [4.446, 3.867, 11.974], [0.856, 4.483, 9.726], [0.984, 4.418, 8.118], [2.194, 10.149, 12.57], [2.549, 0.909, 10.275], [9.368, 2.627, 7.611], [8.974, 7.039, 12.392], [7.318, 6.586, 5.456], [1.026, 5.926, 5.86], [5.529, 4.662, 6.001], [3.646, 7.014, 14.623], [3.712, 6.47, 21.823], [6.199, 1.224, 23.582], [3.712, 9.97, 21.825], [6.268, 10.246, 19.435], [6.242, 6.471, 21.626], [0.994, 6.466, 21.647], [5.508, 7.483, 15.519], [6.198, 4.722, 23.58], [3.4, 1.216, 23.643], [10.292, 1.134, 20.065], [8.639, 8.218, 23.646], [0.954, 4.717, 23.603], [6.199, 8.227, 23.576], [8.969, 2.963, 21.831], [7.549, 8.6, 19.264], [3.82, 8.187, 18.075], [6.333, 6.673, 19.589], [5.058, 8.285, 19.945], [5.333, 4.786, 19.876], [7.572, 8.476, 14.311], [6.241, 9.977, 21.622], [2.251, 6.467, 23.226], [6.375, 1.28, 17.875], [1.081, 7.41, 16.596], [5.364, 1.73, 16.238], [10.086, 1.215, 22.126], [9.029, 2.045, 18.846], [7.492, 9.968, 23.21], [2.731, 9.398, 19.115], [0.996, 9.968, 21.645], [4.91, 1.199, 20.007], [1.602, 1.483, 18.47], [2.251, 2.966, 23.226], [4.03, 5.385, 15.882], [10.084, 4.715, 22.128], [2.039, 3.763, 17.627], [7.492, 6.468, 23.213], [2.251, 9.968, 23.227], [8.968, 9.966, 21.829], [10.155, 8.441, 19.981], [0.256, 8.965, 17.679], [6.244, 2.966, 21.623], [3.694, 4.937, 18.055], [9.091, 0.761, 17.36], [8.226, 6.261, 19.071], [7.492, 2.964, 23.212], [3.399, 8.217, 23.642], [4.83, 4.72, 22.107], [6.518, 3.008, 12.877], [6.025, 2.835, 19.39], [0.996, 2.962, 21.644], [3.714, 2.969, 21.827], [0.945, 10.043, 19.348], [6.478, 9.791, 13.13], [10.261, 3.939, 19.437], [4.829, 8.221, 22.104], [4.831, 1.22, 22.106], [10.275, 4.582, 14.069], [0.955, 8.219, 23.603], [8.638, 4.714, 23.644], [2.78, 4.308, 19.834], [10.085, 8.218, 22.128], [2.482, 6.639, 18.041], [6.183, 0.032, 15.196], [5.447, 9.398, 17.592], [0.955, 1.219, 23.603], [8.641, 1.214, 23.645], [9.825, 3.472, 16.971], [8.969, 6.467, 21.834], [3.398, 4.719, 23.641], [1.744, 6.104, 15.068], [7.972, 5.043, 16.458], [10.193, 6.389, 17.69], [2.542, 2.242, 12.477], [1.943, 2.176, 16.574], [4.645, 9.138, 13.396], [9.136, 4.904, 18.074], [9.006, 3.897, 15.345], [8.655, 2.117, 15.09], [5.717, 3.067, 14.735], [0.269, 1.294, 11.7], [5.054, 3.418, 17.575], [2.934, 8.283, 16.113], [6.403, 8.908, 16.091], [9.154, 7.946, 18.561], [6.653, 4.761, 11.614], [7.592, 1.236, 19.944], [1.496, 3.19, 19.452], [9.313, 10.154, 14.906], [0.652, 1.162, 15.804], [8.902, 5.024, 12.255], [5.158, 6.525, 18.001], [7.691, 4.444, 13.958], [6.066, 5.238, 15.405]]}, "structure_after_r2SCAN": {"cell_angstrom": [10.5, 10.5, 29.0], "elements": "Si Si Si O O Si O Si O O O O O Si O Si O Si O O O Si O O Si O O O O O Si Si Si O Si Si O Si O O O O Si O Si O O O O O Si Si O O O Si Si O O O Si O O Si O O O O O O O O Hf O O O Hf O O O O O O O O O O O Hf Hf O O O O Hf O Hf Hf Hf Hf Hf O O O O Hf O Hf O Hf Hf O O O O Hf O O Hf O Hf Hf Hf O O Hf Hf O Hf Hf O O O O Hf O O O O O O O O O O O O Ti O Ti Ti O O O O O Ti Ti O O Ti O O Yb O O Yb", "tags": "10000010011110101010001000001111110011000001101000111111111011110110100012221221221222211111122111212121121212221121112221122111221221211122122111111111111111111111111", "positions_angstrom": [[5.133, 5.453, 11.755], [4.351, 6.326, 8.937], [2.448, 8.462, 8.088], [2.838, 4.144, 6.248], [7.627, 9.33, 5.39], [5.653, 1.527, 7.838], [5.035, 0.851, 9.182], [7.677, 0.293, 6.085], [6.146, 0.677, 6.518], [1.83, 3.562, 14.952], [5.079, 6.121, 13.216], [4.273, 6.184, 10.574], [2.716, 7.643, 12.705], [7.079, 5.138, 6.191], [8.147, 8.652, 16.487], [1.261, 4.443, 6.498], [2.227, 3.98, 10.373], [0.442, 7.311, 6.439], [4.068, 9.472, 10.921], [1.574, 8.473, 6.705], [0.241, 3.421, 5.697], [9.214, 2.897, 6.013], [8.431, 2.799, 11.997], [8.537, 1.519, 5.354], [8.112, 7.9, 6.021], [5.745, 7.101, 8.779], [7.882, 7.853, 7.642], [10.353, 6.924, 7.89], [10.123, 3.662, 10.411], [2.114, 4.91, 12.758], [0.16, 7.436, 9.425], [1.354, 4.864, 14.206], [8.407, 7.952, 11.1], [0.402, 6.007, 10.205], [7.291, 6.694, 8.631], [4.309, 4.074, 6.927], [6.17, 1.216, 12.354], [8.883, 8.802, 14.975], [3.362, 9.729, 8.436], [4.557, 2.524, 7.239], [8.149, 4.062, 5.629], [8.451, 0.153, 7.503], [8.473, 1.536, 8.371], [7.263, 9.029, 11.385], [3.757, 10.547, 9.746], [7.405, 5.312, 7.782], [1.508, 8.313, 9.389], [3.285, 7.091, 8.003], [7.002, 2.208, 8.441], [9.685, 7.836, 5.586], [3.287, 9.071, 12.33], [9.562, 2.218, 11.03], [9.638, 8.452, 10.142], [3.413, 1.437, 16.101], [10.157, 7.885, 14.946], [9.477, 1.128, 15.589], [1.827, 1.048, 11.738], [9.036, 1.277, 9.84], [7.726, 3.84, 18.588], [4.376, 4.826, 8.361], [2.807, 3.766, 11.885], [7.964, 6.645, 10.083], [4.437, 3.924, 11.919], [0.849, 4.508, 9.716], [0.984, 4.418, 8.118], [2.133, 10.198, 12.533], [2.497, 0.945, 10.241], [9.368, 2.627, 7.611], [8.945, 7.149, 12.352], [7.318, 6.586, 5.456], [1.026, 5.926, 5.86], [5.529, 4.662, 6.001], [3.622, 7.16, 14.512], [3.658, 6.664, 21.578], [6.146, 1.418, 23.337], [3.658, 10.164, 21.579], [6.211, 10.443, 19.227], [6.188, 6.664, 21.38], [0.941, 6.66, 21.401], [5.507, 7.588, 15.377], [6.145, 4.916, 23.334], [3.346, 1.41, 23.398], [10.206, 1.302, 19.827], [8.585, 8.412, 23.4], [0.9, 4.911, 23.357], [6.145, 8.421, 23.33], [8.915, 3.157, 21.586], [7.466, 8.788, 19.016], [3.751, 8.364, 17.921], [6.27, 6.863, 19.367], [4.99, 8.464, 19.716], [5.287, 4.966, 19.646], [7.504, 8.639, 14.113], [6.187, 10.171, 21.376], [2.197, 6.661, 22.98], [6.328, 1.445, 17.66], [1.035, 7.622, 16.403], [5.276, 1.864, 16.068], [10.033, 1.409, 21.88], [8.972, 2.222, 18.609], [7.438, 10.162, 22.965], [2.65, 9.604, 18.897], [0.942, 10.162, 21.4], [4.862, 1.397, 19.771], [1.501, 1.665, 18.244], [2.197, 3.16, 22.98], [3.971, 5.538, 15.699], [10.03, 4.909, 21.883], [2.007, 3.929, 17.44], [7.438, 6.662, 22.967], [2.197, 10.161, 22.981], [8.914, 10.16, 21.584], [10.09, 8.631, 19.756], [0.195, 9.156, 17.465], [6.19, 3.16, 21.378], [3.643, 5.119, 17.861], [9.019, 0.938, 17.128], [8.147, 6.454, 18.815], [7.438, 3.158, 22.966], [3.345, 8.411, 23.397], [4.776, 4.914, 21.861], [6.499, 3.075, 12.775], [5.984, 3.022, 19.17], [0.942, 3.156, 21.398], [3.661, 3.163, 21.582], [0.867, 10.226, 19.144], [6.348, 9.887, 12.985], [10.2, 4.14, 19.226], [4.775, 8.415, 21.859], [4.778, 1.414, 21.86], [10.233, 4.747, 13.859], [0.901, 8.413, 23.358], [8.584, 4.908, 23.398], [2.738, 4.529, 19.631], [10.031, 8.412, 21.882], [2.434, 6.819, 17.84], [6.096, 0.174, 15.001], [5.349, 9.592, 17.39], [0.902, 1.413, 23.357], [8.588, 1.408, 23.399], [9.768, 3.616, 16.774], [8.915, 6.661, 21.588], [3.344, 4.913, 23.395], [1.678, 6.283, 14.912], [7.948, 5.227, 16.255], [10.151, 6.576, 17.463], [2.568, 2.289, 12.444], [1.861, 2.323, 16.383], [4.548, 9.161, 13.368], [9.092, 5.086, 17.882], [8.964, 4.071, 15.149], [8.545, 2.298, 14.873], [5.668, 3.18, 14.582], [0.255, 1.394, 11.712], [5.006, 3.594, 17.348], [2.902, 8.448, 15.936], [6.345, 9.058, 15.943], [9.092, 8.13, 18.326], [6.612, 4.819, 11.469], [7.53, 1.434, 19.706], [1.45, 3.392, 19.246], [9.208, 10.346, 14.654], [0.558, 1.355, 15.539], [8.825, 5.144, 12.073], [5.087, 6.701, 17.803], [7.632, 4.589, 13.786], [6.018, 5.346, 15.259]]}, "run_times": ["melt and quench of 2 cells with the learned potential PET-MAD, 64 runs (167 atoms): 2,597 to 5,814 s each on 4 vCPUs (AMD EPYC, Intel Xeon).", "r²SCAN relaxation in VASP, 128 runs (167 atoms): 1,083 to 16,173 s each on 16 vCPUs (AMD EPYC, Intel Xeon).", "HSE06 single point in VASP, 4 runs (167 atoms): 1,856 to 2,210 s each on 16 vCPUs (AMD EPYC, Intel Xeon)."]}